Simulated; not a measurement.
{"formula": "CsTl(SeH)2", "space_group": "I4/m", "property": "Bader charges", "method": {"name": "r²SCAN+rVV10, with Bader's analysis of the density", "program": "our DFT code", "known_error": "In our tests on over 100 crystals, our DFT code's and VASP's mean charges of an element differed by 0.01 e in the median, and by about 0.3 e at most, in perchlorates, where our DFT code's match a calculation with all the electrons."}, "notes": ["A Bader charge is not an oxidation state: in a salt it's usually smaller, and in an alloy it also counts how the atoms share the space.", "Our own script averages the atoms' charges, and gives any maximum of the density on a bond between two like atoms of a non-metal or metalloid to those atoms.", "The values leave out spin–orbit coupling.", "The remaining notes are on the crystal's structure and ground state.", "The gap in r²SCAN+rVV10 is typically 20 to 30% too narrow, by our tests.", "With spin–orbit coupling a gap in r²SCAN+rVV10 is usually too narrow, so it needn't be nearer the real one than the gap without."], "structure": {"cell": {"a": 8.004, "c": 9.514}, "sites": [["Cs", "4d", 0, 0.5, 0.25], ["Tl", "4e", 0, 0, 0.2043], ["H", "8h", 0.2375, 0.4066, 0], ["Se", "8h", 0.2213, 0.7575, 0]], "relaxed_in": "r²SCAN+rVV10", "starting_structure": "a calculated one, made by putting other elements into a structure from the Materials Project or the Crystallography Open Database and relaxing it with the learned potential PET-OMat"}, "values": {"mean_charges_e": {"Cs": 0.78, "Tl": 0.54, "H": -0.11, "Se": -0.55}, "mean_basin_volumes_Å3": {"Cs": 34.8, "Tl": 33.9, "H": 7.4, "Se": 34.4}}, "ground_state": {"method": "r²SCAN+rVV10", "program": "our DFT code", "energy_above_hull_meV_per_atom": 21, "magnetic_order": "none"}, "run_times": {"this_property": ["Our DFT code, r²SCAN+rVV10 single point with Bader charges (12 atoms, 5×5×5 k-mesh): 18 s on 4 vCPUs (AMD EPYC)."]}}